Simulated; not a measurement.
{"material": "amorphous Sn₆₆Hf₁₈In₁₆ oxide", "family": "amorphous oxide semiconductors", "design": {"base": "Sn", "second": "Hf", "second_percent": 18, "third": "In", "third_percent": 16, "fourth": null, "fourth_percent": 0}, "nominal_atomic_percent": {"Hf": 6.16, "In": 5.48, "O": 65.75, "Sn": 22.6}, "method": "The learned potential PET-MAD-S 1.6 cooled 6 melts of about 101 atoms (starting temperature 3400 to 3800 K) at 76 to 250 K/ps, with its pressure corrected to DFT's, to 45% of their starting temperature, and then to 300 K in a few ps. r²SCAN+rVV10 then relaxed each glass's atoms and volume at 0 K. Springs kept the hot anions from pairing. So fast a quench leaves more disorder than a real glass has, and the composition may really crystallise or unmix. VASP then calculated the cells in r²SCAN+rVV10 at one k-point, without spin. A cell counts as relaxed if no force is over 0.15 eV/Å. A learned potential proposes how the ions follow a strain or a field, and directions in which it slides are pinned. That can leave one cell's modulus a fifth too high. The moduli are Voigt's averages, an upper bound. Neighbours are counted within 1.32 times the cation's usual distance to its three nearest anions, and their means are over the cations. The mean bond length averages each kind of bond's median. The formation energy is from the elements' crystals and molecules, whose runs had their own cutoff and k-meshes, with no correction. The electrons' responses are plain r²SCAN's. ε∞ is from our DFT code, by perturbation theory on a 3×3×3 mesh, with the cells as VASP had relaxed them. The ions' part of κ is VASP's, with Born charges from a finite field at one k-point. The spectrum is VASP's, of independent electrons on a 3×3×3 mesh, with the empty bands raised by HSE06's shift. Tauc's line is fitted where α is 30,000 to 200,000 per cm, and no gap is given where it ends well below the cells' lowest transitions. The index is at 633 nm, from our DFT code's ε∞, with that spectrum's dispersion.", "check_against_measurements": {"summary": "Against measurements on dense films and bulk glasses of oxides and oxynitrides, this method's mean error, and its root-mean-square error in a change, were: density 1% low and 5% (45 cases); Young's modulus 18% low and 21% (29 cases); index 1% high and 3% (34 cases); dielectric constant κ 3% low and 37% (76 cases); Tauc gap 13% low and 23% (31 cases, and 1 with no value). Over amorphous materials of all sorts, they were 1% high and 2% for 50 bond lengths, and 1% high and 13% for 53 coordination numbers. No formation energy or thermal conductivity was compared. Those cases had ε∞ from VASP's finite field at one k-point, so the index and κ with our DFT code's ε∞ haven't been compared with measurements.", "properties": {"density": {"bar": "met", "least_change_taken_as_resolved": "12%"}, "Young's modulus": {"bar": "missed, with an error in a change of 21% (23% among films), against a bar of 11% and 64% for predicting no change", "least_change_taken_as_resolved": "26%"}, "refractive index": {"bar": "missed, with an error in a change of 4.1% among films, against a bar of 3.5% and 19% for predicting no change", "least_change_taken_as_resolved": "7%"}, "dielectric constant κ": {"bar": "missed, with an error in a change of 37% (45% among films), against a bar of 15% and 90% for predicting no change", "least_change_taken_as_resolved": "57%"}, "mean bond length": {"bar": "missed, with an error in a change of 2.7% among films, against a bar of 2% and 22% for predicting no change", "least_change_taken_as_resolved": "4%"}, "mean coordination number": {"bar": "missed, with an error in a change of 13% (15% among films), against a bar of 10% and 69% for predicting no change", "least_change_taken_as_resolved": "17%"}}}, "density_g_per_cm3": {"mean": 7.185, "standard_error": 0.037, "cells": 6}, "youngs_modulus_gpa": {"mean": 128.612, "standard_error": 2.935, "cells": 6}, "refractive_index": {"mean": 2.116, "standard_error": 0.006, "cells": 4}, "static_dielectric_constant": {"mean": 15.653, "standard_error": 0.723, "cells": 4}, "tauc_gap_ev": {"mean": 2.702, "standard_error": 0.118, "cells": 4}, "mean_coordination": {"mean": 6.067, "standard_error": 0.047, "cells": 6}, "mean_bond_length_angstrom": {"mean": 2.095, "standard_error": 0.003, "cells": 6}, "formation_energy_ev_per_atom": {"mean": -2.107, "standard_error": 0.011, "cells": 6}, "reuss_lower_bound_on_youngs_modulus_gpa": 116.104, "neighbours": {"Hf": {"O": {"number": 6.568, "median_distance_angstrom": 2.12}}, "In": {"O": {"number": 6.0, "median_distance_angstrom": 2.17}}, "O": {"Hf": {"number": 0.609, "median_distance_angstrom": 2.12}, "In": {"number": 0.511, "median_distance_angstrom": 2.17}, "Sn": {"number": 2.043, "median_distance_angstrom": 2.069}}, "Sn": {"O": {"number": 5.949, "median_distance_angstrom": 2.069}}}, "spectrum": {"note": "Near and below the gap it includes the defect states that so fast a quench leaves.", "photon_energy_ev": [1.7, 2.2, 2.7, 3.2, 3.7, 4.2, 4.7, 5.2, 5.7], "epsilon_2": [0.0, 0.0, 0.016, 0.124, 0.415, 0.77, 1.029, 1.371, 1.65]}, "notes_on_the_results": {"remarks": ["1 of the 6 melts showed Bragg peaks at first, and ended amorphous only when cooled again, faster.", "HSE06's highest filled and lowest empty levels at Γ, which may be a defect's, lie 2.53, 2.54, 2.67, 2.66 eV apart in the cells. It puts the six levels on each side of the gap 1.11 eV further apart, on average, than r²SCAN does.", "Tauc's line is fitted to the cells' mean r²SCAN spectrum of independent electrons, raised by that much, where α is 30,000 to 200,000 cm⁻¹. α first reaches 10,000 cm⁻¹ at 3.25 eV and 100,000 cm⁻¹ at 4.65 eV.", "The cells' own indices are 2.119, 2.122, 2.099, 2.126, and those cells' mean density is 7.132 g/cm³."]}, "run_times": ["melt and quench on the learned potential PET-MAD-S 1.6, 6 runs (99 to 102 atoms): 2,031 to 4,494 s each on 16 vCPUs (AMD EPYC, Intel Xeon).", "r²SCAN response to a field in our DFT code, 4 runs (99 to 102 atoms): 33 to 42 s each on one H100."]}